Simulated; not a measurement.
{"formula": "La2WO4(TeO3)2", "space_group": "C2/c", "property": "refractive index and optical absorption", "method": {"name": "r²SCAN by independent particles, moved to HSE06's gap, without excitons, local fields, phonons or spin–orbit coupling", "program": "dft", "known_error": "In our tests on 54 crystals with direct gaps over 1.2 eV, it missed the refractive index measured below the gap by 3% on average, while Abbe numbers were about a quarter too high, and absorption near the edge was often only half the measured."}, "notes": ["If p, d or f levels of W and Te form a band edge, spin–orbit coupling mixes them, which can brighten a weak or forbidden transition, though not one that parity forbids, and can shrink the spread between polarisations. r²SCAN misplaces the f levels of La, so the transitions from or to them are unreliable.", "The onsets share the error of HSE06's gap. In our tests on 35 oxides of early transition metals to which it gave over 4 eV, HSE06's gap was always wider than the measured one, mostly an edge of absorption, by 1.0 eV on average.", "Coordinates of k are in the reciprocal axes of the conventional cell.", "The remaining notes are on the crystal's structure and ground state.", "In a wide-gap oxide of Ti, V, Nb, Ta, Mo or W, the gap in r²SCAN is typically 0 to 15% below the measured edge of absorption, by our tests."], "structure": {"cell": {"a": 12.968, "b": 5.578, "c": 12.238, "beta": 90.01}, "sites": [["La", "8f", 0.0969, 0.2417, 0.4434], ["W", "4e", 0, 0.7093, 0.25], ["Te", "8f", 0.1922, 0.2522, 0.1436], ["O", "8f", 0.0091, 0.3975, 0.6072], ["O", "8f", 0.0831, 0.1236, 0.0608], ["O", "8f", 0.1037, 0.0848, 0.7732], ["O", "8f", 0.1224, 0.4112, 0.2583], ["O", "8f", 0.2228, 0.4761, 0.5548]], "relaxed_in": "r²SCAN", "starting_structure": "a guess, made by putting other elements into another crystal's structure, and relaxing or resizing it with learned potentials"}, "values": {"refractive_index_at_long_wavelengths": 2.08, "electronic_permittivity": 4.33, "refractive_index_at_589_nm": 2.13, "refractive_index_at_589_nm_by_polarisation": {"along b": 2.1, "nearly perpendicular to the bc plane": 2.12, "at 5° from c": 2.18}, "birefringence_at_long_wavelengths": 0.076, "birefringence_at_589_nm": 0.083, "abbe_number": 29, "onset_of_direct_absorption_at_1_per_μm_eV": 4.87, "onset_above_band_gap_eV": 0.04, "onset_of_direct_absorption_at_10_per_μm_eV": 5.03, "direct_absorption_at_589_nm_per_μm": 0, "efficiency_of_an_ideal_solar_cell_0.5_μm_thick_by_direct_absorption_percent": 0.0}, "ground_state": {"method": "r²SCAN", "program": "dft", "energy_above_hull_meV_per_atom": 0, "magnetic_order": "none"}, "notes_on_the_results": {"notes": ["Every transition is moved up by 0.92 eV, which makes the least direct gap 4.87 eV, as in HSE06. The band gap in HSE06 is 4.83 eV, and without phonons nothing is absorbed between the two.", "The transition across r²SCAN's least direct gap, at the zone-boundary point k = (0.5, 0.5, −0.5), is weak: its Kane energy 2|p|²/m is 0.45 eV, as a mean over polarisations. The first transition at that point whose mean Kane energy is 1 eV or more lies 1.05 eV higher.", "Some polarisation reaches 1 per μm at 4.87 eV, and at 4.96 eV all of them do, a spread of 0.09 eV. The first polarisation lies along b and the last at 16° from c, 90° apart.", "Up to 12 eV, the mean ε₂, smoothed by 0.1 eV, has a peak of 5.7 at 7.2 eV."]}, "run_times": {"this_property": ["HSE06 single point with band energies (30 atoms, 24 k-points, bands at 4 k-points): 66 s on 16 vCPUs (Intel Xeon).", "r²SCAN single point with independent-particle optics (30 atoms, 50 k-points, 279 bands, k·p interpolation between the k-points): 1.8 min on 16 vCPUs (Intel Xeon).", "r²SCAN single point with independent-particle optics (30 atoms, 50 k-points, 1 k-point for the optics, 111 empty bands): 38 s on 16 vCPUs (Intel Xeon).", "Together these used 56 vCPU-minutes."]}}